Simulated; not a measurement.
{"formula": "HfPd3Ga2", "space_group": "P-3m1", "property": "optical response and colour of a metal", "method": {"name": "r²SCAN", "program": "dft", "known_error": "In our tests on 21 metals, its reflectance near 633 nm missed the measured one by 4 percentage points in the median, but by 19 to 28 in copper, TiN and AuAl₂, and in an earlier test by 38 in VN."}, "notes": ["The spectrum is that of independent particles, without local fields or spin–orbit coupling. The free electrons' damping isn't calculated, but taken as 0.1 eV. The transitions between bands are smeared by 0.1 eV, and their lifetimes, which would smooth peaks and dips, are left out.", "A reflectance is a flat surface's at normal incidence, and the colour is that of its mirror reflection in daylight. They and ε are means over polarisations. The film is free-standing and has that mean ε, and the sunlight is AM1.5G. The sphere is far smaller than the wavelength, and a value for a range is a mean over photon energy. The dip is the lowest clear local minimum from 390 to 750 nm, and its place is only rough.", "The lowest plasmon is taken as the first energy at which ε₁ rises through zero with an ε₂ under 2, or under 5 if that zero is sharp. The strongest peak of energy loss can lie far higher. Over 8 eV ε₁ often grazes zero, so the plasmon can be many eV wide, and another zero could have counted. Its energy hasn't been tested against measurement."], "values": {"unscreened_plasma_energy_of_free_electrons_eV": 4.46, "least_unscreened_plasma_energy_over_polarisations_eV": 3.35, "polarisation_of_plasmon_and_onset": "across c", "lowest_plasmon_eV": 13.89, "interband_onset_eV": null, "reflectance_percent": {"450 nm": 40, "550 nm": 46, "633 nm": 48, "650 nm": 50}, "permittivity_at_633_nm": {"ε1": -1.8, "ε2": 13}, "dip_in_reflectance": {"wavelength_nm": 410, "reflectance_percent": 39}, "interband_ε2": {"0.5 eV": 63, "0.75 eV": 32, "1 eV": 27, "1.25 eV": 22, "1.5 eV": 20, "2 eV": 13, "3 eV": 11, "5 eV": 8.8}, "plasmonic_quality_−ε1/ε2_at_633_nm": 0.13, "colour_CIELAB": {"L*": 73, "a*": 1, "b*": 6, "C*": 6}, "sunlight_absorbed_by_an_opaque_piece_percent": 43, "daylight_through_a_10_nm_film_percent": 35, "width_of_hyperbolic_range_eV": 0.0, "absorption_of_a_small_sphere_in_water_um2_per_um3": {"400 to 700 nm": 18, "700 to 1350 nm": 6.7}, "mean_interband_ε2_from_800_to_2500_nm": 29}, "structure": {"cell": {"a": 4.44, "c": 11.042}, "sites": [["Hf", "2d", "1/3", "2/3", 0.1737], ["Pd", "2c", 0, 0, 0.2754], ["Pd", "2d", "1/3", "2/3", 0.4289], ["Pd", "2d", "1/3", "2/3", 0.9266], ["Ga", "1a", 0, 0, 0], ["Ga", "1b", 0, 0, 0.5], ["Ga", "2d", "1/3", "2/3", 0.6756]], "relaxed_in": "r²SCAN", "starting_structure": "a calculated one from the Alexandria database"}, "ground_state": {"method": "r²SCAN", "program": "dft", "energy_above_hull_meV_per_atom": 68, "magnetic_order": "none"}, "notes_on_the_results": {"notes": ["The free electrons' plasma energy is 4.46 eV (4.9 across c and 3.4 along c). The plasmon is given for light polarised across c, where the crystal conducts best. That polarisation's ε₁ first rises through zero at 1.93 eV, but with an ε₂ of 11 that is too damped to count as a plasmon. The lowest zero that is sharp, or has little loss, is the plasmon at 13.89 eV.", "For light polarised across c, the ε₂ of the transitions between bands is already over 1 at 0.3 eV, the lowest energy that is looked at, so no onset is given. A clear window, in which it stays under 1 just above the plasmon, is looked for only where the plasmon lies under 5 eV.", "At 633 nm, by axis, ε is 0.64 + 11i across c and −6.6 + 19i along c. Depending on the polarisation, it reflects 42% across c and 60% along c, a contrast of 18 points.", "The absorption of a small sphere of it in water has no strong, clear peak between 0.5 and 5 eV, but rises to 52 μm² per μm³ by 5 eV. The sphere's plasmon needs ε₁ near −3.5 and a small ε₂.", "From 4.80 eV to 5.47 eV, ε₁ is negative for one polarisation and positive for another, and that is the widest of several such stretches. But to count as hyperbolic it has to be larger in size than ε₂ in both, and no such range is 0.05 eV wide. Within that stretch it comes nearest at 4.95 eV, where ε is −0.52 + 9.2i across c and 0.50 + 8.7i along c."]}, "run_times": {"this_property": ["r²SCAN single point with independent-particle optics (12 atoms, 400 k-points, 205 bands, k·p interpolation between the k-points): 2.8 min on 4 vCPUs (AMD EPYC)."]}}